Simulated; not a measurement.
{"formula": "HgCd3Se4", "space_group": "Pmn2_1", "property": "point defect", "of": {"defect": "Co on Cd's site", "site": ["Cd", "2a", 0, 0.8335, 0.5008]}, "method": {"name": "HSE06 supercell at one k-point, with the atoms held where r²SCAN+rVV10 left them after a search in PBEsol, and corrected for its size", "program": "VASP 6.6.1, with our DFT code for the band gap and the permittivities, and pydefect 0.10.1 for the correction", "known_error": "Twelve levels of V to Ni in five semiconductors, none an oxide or halide, lay 0.2 eV too near the valence band on average and up to 0.75."}, "notes": ["Charges from +3 to −3 were calculated, in a supercell of 48 atoms whose images lie 10.3 Å apart. There, at one mean-value k-point, away from Γ, VASP relaxed 38 defect structures with PBEsol, and then, with r²SCAN+rVV10, the best at each charge that the defect held. A relaxation stops, often at its first step in the second functional, once it is predicted to gain under 4 meV more in the first or 8 meV in the second, and that gain is counted. One that runs out of steps may have up to 50 meV left. The size correction (after Kumagai and Oba) uses a static permittivity of 11.6 to 12.4 by axis. Of two sites it is on the one that is lowest at a charge of +1, by 0.00 eV in PBEsol. Its other charges were started only there, and on another site its levels may differ.", "Where Co has a partly filled d or f shell, its levels are less sure, since its structures and spins come from semilocal functionals, and a hybrid too can misplace such a shell.", "Only the nearest neighbours are listed, so longer bonds may be left out.", "The remaining notes are on the crystal's structure and ground state.", "Without spin–orbit coupling, a narrow gap in r²SCAN+rVV10 of a compound of Sb, Te, Hg or Tl can be too wide as well as too narrow.", "With spin–orbit coupling a gap in r²SCAN+rVV10 is usually too narrow, so it needn't be nearer the real one than the gap without."], "caution": "Some of these results are doubtful; see the notes after them.", "values": {"host_band_gap_eV": 1.14, "stable_charges": [0], "transition_levels": []}, "structure": {"cell": {"a": 8.643, "b": 7.488, "c": 7.061}, "sites": [["Hg", "2a", 0, 0.1661, 0], ["Cd", "2a", 0, 0.8335, 0.5008], ["Cd", "4b", 0.25, 0.6665, 0.0006], ["Se", "2a", 0, 0.1665, 0.6222], ["Se", "2a", 0, 0.8311, 0.1261], ["Se", "4b", 0.2485, 0.6658, 0.626]], "relaxed_in": "r²SCAN+rVV10", "starting_structure": "a calculated one from the Alexandria database"}, "ground_state": {"method": "r²SCAN+rVV10", "program": "our DFT code", "energy_above_hull_meV_per_atom": 11, "magnetic_order": "none"}, "notes_on_the_results": {"notes": ["VASP then ran HSE06 on three of the defect's structures and on the perfect cell, with the atoms held. Those are the states that were stable in r²SCAN or might become so, with any other spin that lay lowest in PBEsol but that neither of the two could hold, and the hybrid hasn't tested any other charge. The valence-band top is the perfect cell's highest level, moved by r²SCAN's step from its k-point to the true top, and the gap of 1.1 eV is HSE06's by our DFT code. These values leave out spin–orbit coupling, which narrows the ground state's gap by 0.11 eV.", "The defect is neutral at every Fermi level, with no level found in the gap. No positive state was found to be stable in the gap. No negative state was found to be stable in the gap.", "Counting from the valence-band top, the study from r²SCAN+rVV10's energies, in the same gap, has no level in the gap.", "At a charge of 0, with three unpaired electrons and 93% of the atoms' spin on one Co, it has 4 Se at 2.42 Å, where Cd had 4 Se at 2.64 Å.", "In HSE06 some of the charge is in a band at a charge of −3, so that state is left out.", "Another form of this crystal is 1 meV per atom lower, so this one may be unstable to a distortion that this supercell can't hold.", "The remaining notes are on the crystal's structure and ground state.", "The ground state's band edges weren't searched for again with spin–orbit coupling, so its gap with that may be too wide."]}, "run_times": {"this_property": ["Our DFT code, r²SCAN single point, 2 runs (16 atoms): 14 s (24 k-points) and 29 s (96 k-points) on 4 vCPUs (AMD EPYC).", "Our DFT code, r²SCAN single point with band energies (16 atoms, 54 k-points, bands at 90 k-points): 44 s on 16 vCPUs (AMD EPYC).", "Our DFT code, r²SCAN single point with band energies (16 atoms, 54 k-points, bands at 4 k-points): 20 s on 4 vCPUs (AMD EPYC).", "Our DFT code, HSE06 single point (16 atoms, 36 k-points): 2.6 min on 32 vCPUs (AMD EPYC).", "Our DFT code, r²SCAN single point with band energies (16 atoms, 54 k-points, bands at 4 k-points): 40 s on 4 vCPUs (AMD EPYC).", "Our DFT code, r²SCAN DFPT Γ-point phonons, permittivity and Born charges with their ground state (16 atoms, 96 k-points, further k-points of its own for the field's response): 5.3 min on 16 vCPUs (AMD EPYC).", "pydefect, finite-size charge corrections, 46 runs: 2 to 3 s each on 4 vCPUs, summing to 1.8 min.", "Its runs, timed or not, include those on the perfect crystal, and the semilocal search for the defect's structures."]}}